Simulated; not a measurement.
{"formula": "Y4In2O", "space_group": "I4/mmm", "property": "relaxed structure and formation energy", "method": {"name": "r²SCAN", "program": "dft", "known_error": "On alloys and other crystals with few anions or none in our tests, it missed measured formation enthalpies by 0.05 eV per atom and volumes by 1.5% on average. Its competing phases and elements may have used one too. Put on one zero, their energies agreed within 0.13 meV per atom in nine of ten, but about one magnetic run in fifty ended in another state."}, "notes": ["A learned potential took the relaxation's first steps, and DFT finished it. No distortion of lower symmetry was looked for, except any that an order of spins or orbitals brings, so the crystal may be unstable against one.", "The hull is built from a list of measured and predicted phases of these elements, in the same method. Most of those were relaxed by a learned potential and then loosely by DFT, which in a few left the potential's cell as it was.", "In our tests the cohesive energies of 22 transition metals missed by 0.4 eV per atom on average, and a compound carries its elements' errors in proportion.", "The states at the Fermi level are averaged over about 0.1 eV.", "A label such as Y1 counts that element's sites, in the structure's order.", "The formation energy is relative to hcp Y (ferromagnetic in r²SCAN, unlike the real metal; the moments lower it by about 40 meV per atom), tetragonal In and O₂ molecules."], "caution": "Some of these results are doubtful; see the notes after them.", "structure": {"cell": {"a": 4.631, "c": 16.449}, "sites": [["Y", "4c", 0, 0.5, 0], ["Y", "4e", 0, 0, 0.1691], ["In", "4e", 0, 0, 0.3619], ["O", "2a", 0, 0, 0]], "relaxed_in": "r²SCAN", "before_relaxation": {"source": "a calculated one from the Alexandria database", "space_group": "I4/mmm", "cell": {"a": 4.655, "c": 16.472}, "sites": [["Y", "4c", 0, 0.5, 0], ["Y", "4e", 0, 0, 0.1692], ["In", "4e", 0, 0, 0.3615], ["O", "2a", 0, 0, 0]]}}, "values": {"formation_energy_eV_per_atom": -1.296, "energy_above_hull_meV_per_atom": 49, "cohesive_energy_eV_per_atom": 4.74, "band_gap_eV": 0.0, "states_at_fermi_level_per_eV_per_atom": 0.17, "unenhanced_sommerfeld_coefficient_mJ_per_K2_per_mol_of_atoms": 0.4, "density_g_per_cm3": 5.66, "volume_Å3_per_atom": 25.2, "magnetic_order": "none", "dimensions_of_bonding": 3, "is_polar": false, "nearest_neighbours_Å": {"Y–O": 2.32, "Y–In": 3.17}, "neighbours": {"Y1": "2 O at 2.32 Å (180° apart), 4 In at 3.24 Å and 8 Y (4 at 3.27 and 4 at 3.62 Å)", "Y2": "1 O at 2.78 Å, 5 In (1 at 3.17 and 4 at 3.31 Å) and 4 Y at 3.62 Å", "In": "9 Y (1 at 3.17, 4 at 3.24 and 4 at 3.31 Å)", "O": "6 Y (4 at 2.32 and 2 at 2.78 Å) [OY₆ octahedron, uneven bonds]"}, "lowest_mixture_of_other_formulas": [{"formula": "Y3In2", "space_group": "I4/mcm", "share_of_atoms": 0.476, "formation_energy_eV_per_atom": -0.592, "structure_is_by_analogy": true}, {"formula": "Y2In", "space_group": "P6_3/mmc", "share_of_atoms": 0.286, "formation_energy_eV_per_atom": -0.495, "structure_is_from": "the Materials Project"}, {"formula": "Y2O3", "space_group": "Ia-3", "share_of_atoms": 0.238, "formation_energy_eV_per_atom": -3.871, "structure_is_from": "the Materials Project"}], "energy_above_that_mixture_meV_per_atom": 49}, "notes_on_the_results": {"notes": ["Another structure of this formula, one from Alexandria in space group P2_1/m, lies 9 meV per atom below the crystal. That structure has a formation energy of −1.305 eV per atom and 26.5 Å³ per atom, and is listed with 14 atoms in its primitive cell. On its own mesh of k-points, that structure's gap is zero in r²SCAN (a full calculation may find another magnetic order).", "No lower state came from starting with parallel spins.", "It has no gap, as the valence and conduction bands overlap, by at least 0.47 eV.", "Its bands, in r²SCAN, touch or overlap only slightly, and that functional can close a real gap."]}, "run_times": {"relaxation_and_ground_state": ["The learned potential PET-MAD, first guess at the structure, which DFT may not use (7 atoms): 20 s on 4 vCPUs (AMD EPYC).", "r²SCAN single point, 5 runs (7 atoms): from 8 s (243 k-points, light settings) to 13 s (512 k-points) on 4 vCPUs (AMD EPYC), summing to 56 s.", "r²SCAN relaxation (7 atoms, 243 k-points, 5 steps): 19 s on 4 vCPUs (AMD EPYC).", "r²SCAN single point with band energies, 3 runs (7 atoms, 243 k-points): from 10 s (bands at 17 k-points) to 19 s (bands at 127 k-points) on 4 vCPUs (AMD EPYC), summing to 40 s.", "r²SCAN single point with band energies (7 atoms, 243 k-points, bands at 390 k-points): 9 s on 16 vCPUs (AMD EPYC).", "Together these used 11 vCPU-minutes."]}}